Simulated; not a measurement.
{"material": "amorphous Al₅₉Li₃₄Si₇ oxide", "family": "silicate glasses and oxynitrides", "design": {"base": "Al", "second": "Si", "second_percent": 7, "third": "Li", "third_percent": 34, "fourth": null, "fourth_percent": 0, "nitrogen": 0}, "nominal_atomic_percent": {"Al": 26.88, "Li": 15.49, "O": 54.44, "Si": 3.19}, "method": "One cell of this glass, which learned potentials quenched from the melt and DFT then relaxed. One cell's values scatter about the glass's. Springs kept the hot anions from pairing. So fast a quench leaves more disorder than a real glass has, and the composition may really crystallise or unmix. VASP then calculated the cells in r²SCAN+rVV10 at one k-point, without spin. A cell counts as relaxed if no force is over 0.15 eV/Å. A learned potential proposes how the ions follow a strain or a field, and directions in which it slides are pinned. That can leave one cell's modulus a fifth too high. The moduli are Voigt's averages, an upper bound. Neighbours are counted within 1.32 times the cation's usual distance to its three nearest anions, and their means are over the cations. The mean bond length averages each kind of bond's median. The formation energy is from the elements' crystals and molecules, whose runs had their own cutoff and k-meshes, with no correction. The electrons' responses are plain r²SCAN's. The spectrum is of independent electrons on a finer mesh, with the empty bands raised by HSE06's shift. Tauc's line is fitted where α is 30,000 to 200,000 per cm, and no gap is given where it ends well below the cells' lowest transitions. The index is at 633 nm, from ε∞ in a finite field, with that spectrum's dispersion.", "check_against_measurements": {"summary": "Against measurements on dense films and bulk glasses of oxides and oxynitrides, this method's mean error, and its root-mean-square error in a change, were: density 1% low and 5% (45 cases); Young's modulus 18% low and 21% (29 cases); index 1% high and 3% (34 cases); dielectric constant κ 3% low and 37% (76 cases); Tauc gap 13% low and 23% (31 cases, and 1 with no value). Over amorphous materials of all sorts, they were 1% high and 2% for 50 bond lengths, and 1% high and 13% for 53 coordination numbers. No formation energy or thermal conductivity was compared.", "properties": {"density": {"bar": "met", "least_change_taken_as_resolved": "12%"}, "Young's modulus": {"bar": "missed, with an error in a change of 21% (23% among films), against a bar of 11% and 64% for predicting no change", "least_change_taken_as_resolved": "26%"}, "refractive index": {"bar": "missed, with an error in a change of 4.1% among films, against a bar of 3.5% and 19% for predicting no change", "least_change_taken_as_resolved": "7%"}, "dielectric constant κ": {"bar": "missed, with an error in a change of 37% (45% among films), against a bar of 15% and 90% for predicting no change", "least_change_taken_as_resolved": "45%"}, "Tauc gap": {"bar": "missed, with an error in a change of 23%, against a bar of 9% and 39% for predicting no change", "least_change_taken_as_resolved": "26%"}, "mean bond length": {"bar": "missed, with an error in a change of 2.7% among films, against a bar of 2% and 22% for predicting no change", "least_change_taken_as_resolved": "4%"}, "mean coordination number": {"bar": "missed, with an error in a change of 13% (15% among films), against a bar of 10% and 69% for predicting no change", "least_change_taken_as_resolved": "17%"}}}, "atoms_in_the_cell": {"Al": 27, "Li": 15, "O": 54, "Si": 3}, "density_g_per_cm3": 2.632, "youngs_modulus_gpa": 106.778, "mean_coordination": 4.0, "mean_bond_length_angstrom": 1.837, "formation_energy_ev_per_atom": -2.985, "bulk_modulus_gpa": 72.187, "shear_modulus_gpa": 42.593, "failures": [], "structure_from_the_learned_potential": {"cubic_cell_side_angstrom": 10.388, "positions_angstrom": {"Al": [[0.184, 6.904, 8.614], [9.56, 3.348, 5.31], [6.673, 4.004, 2.051], [9.077, 10.124, 1.802], [5.336, 6.874, 9.826], [9.853, 5.391, 3.25], [6.968, 4.718, 4.453], [0.886, 4.539, 6.792], [2.601, 4.249, 4.742], [9.67, 9.734, 9.264], [7.057, 9.063, 5.469], [9.471, 3.019, 1.242], [6.195, 9.898, 2.604], [1.718, 7.007, 5.779], [4.181, 8.745, 4.31], [8.441, 5.851, 0.603], [1.452, 3.325, 9.687], [2.719, 1.35, 5.012], [3.086, 2.334, 7.894], [7.086, 1.568, 4.304], [2.127, 0.195, 9.946], [6.013, 3.044, 6.803], [4.869, 10.076, 9.435], [1.552, 9.958, 7.186], [2.075, 6.584, 3.16], [10.185, 0.48, 4.506], [2.436, 0.531, 2.631]], "Li": [[6.439, 7.13, 2.186], [9.305, 8.91, 6.557], [7.266, 8.523, 10.372], [8.987, 3.067, 8.507], [8.933, 6.184, 6.097], [7.291, 0.938, 0.419], [9.234, 7.938, 3.82], [3.271, 7.838, 8.203], [1.957, 3.679, 2.087], [4.36, 5.081, 2.06], [5.755, 6.566, 6.671], [3.878, 8.484, 1.156], [3.881, 5.025, 7.604], [10.366, 7.587, 1.09], [4.964, 0.231, 6.368]], "O": [[5.052, 8.58, 2.766], [6.884, 6.562, 0.249], [5.081, 0.997, 0.209], [4.549, 3.185, 7.726], [1.856, 3.681, 7.988], [5.734, 0.232, 8.054], [2.329, 9.974, 1.199], [2.865, 7.595, 4.333], [8.147, 0.248, 9.195], [6.336, 4.65, 6.052], [8.954, 1.795, 4.742], [7.06, 3.172, 3.545], [5.379, 8.611, 10.169], [9.72, 6.073, 9.873], [0.027, 3.964, 2.399], [7.816, 10.123, 6.667], [9.645, 3.812, 6.985], [3.249, 9.713, 8.939], [2.545, 1.904, 9.575], [1.871, 6.848, 9.274], [4.819, 6.532, 8.233], [10.231, 2.912, 10.064], [2.571, 5.432, 6.065], [8.053, 4.13, 0.985], [0.599, 6.508, 4.154], [6.0, 1.722, 5.65], [3.999, 6.407, 0.569], [9.649, 8.327, 8.271], [1.313, 1.218, 3.854], [2.699, 0.971, 6.754], [3.186, 2.0, 1.996], [0.363, 6.259, 6.941], [8.128, 7.712, 5.379], [2.826, 5.007, 3.184], [0.278, 10.173, 6.007], [0.798, 0.078, 8.761], [7.35, 2.312, 7.813], [9.036, 6.527, 2.171], [5.67, 1.189, 2.618], [6.248, 5.461, 3.003], [8.809, 1.462, 1.621], [3.435, 10.36, 4.087], [9.911, 9.294, 0.521], [5.324, 8.733, 5.633], [2.119, 8.356, 6.803], [7.43, 9.543, 1.474], [3.511, 2.847, 4.955], [2.145, 4.558, 0.322], [0.905, 3.76, 5.122], [1.705, 6.947, 1.514], [5.221, 3.459, 1.3], [8.772, 4.84, 4.578], [7.119, 10.166, 4.077], [9.789, 9.666, 3.316]], "Si": [[2.404, 6.158, 0.249], [4.727, 1.924, 1.489], [7.282, 0.68, 7.861]]}}, "structure_relaxed_by_dft": {"cubic_cell_side_angstrom": 10.396, "positions_angstrom": {"Al": [[0.188, 6.906, 8.619], [9.573, 3.351, 5.317], [6.675, 4.004, 2.05], [9.082, 10.131, 1.813], [5.345, 6.883, 9.834], [9.856, 5.394, 3.255], [6.973, 4.723, 4.453], [0.897, 4.544, 6.797], [2.606, 4.245, 4.744], [9.676, 9.741, 9.273], [7.061, 9.066, 5.471], [9.472, 3.024, 1.249], [6.195, 9.906, 2.606], [1.722, 7.013, 5.79], [4.177, 8.749, 4.32], [8.448, 5.853, 0.6], [1.455, 3.325, 9.696], [2.714, 1.353, 5.02], [3.091, 2.337, 7.907], [7.097, 1.571, 4.306], [2.124, 0.193, 9.954], [6.02, 3.049, 6.813], [4.869, 10.088, 9.436], [1.554, 9.973, 7.198], [2.075, 6.593, 3.166], [10.194, 0.486, 4.512], [2.44, 0.527, 2.636]], "Li": [[6.438, 7.149, 2.182], [9.325, 8.912, 6.56], [7.275, 8.545, 10.36], [8.994, 3.071, 8.527], [8.931, 6.165, 6.125], [7.289, 0.944, 0.418], [9.251, 7.931, 3.825], [3.288, 7.852, 8.2], [1.958, 3.674, 2.091], [4.371, 5.091, 2.067], [5.772, 6.587, 6.656], [3.876, 8.492, 1.162], [3.894, 5.026, 7.607], [10.379, 7.602, 1.096], [4.967, 0.24, 6.358]], "O": [[5.05, 8.591, 2.774], [6.892, 6.568, 0.247], [5.084, 0.999, 0.201], [4.556, 3.186, 7.736], [1.86, 3.684, 7.998], [5.734, 0.232, 8.055], [2.331, 9.981, 1.199], [2.863, 7.599, 4.344], [8.147, 0.236, 9.2], [6.346, 4.656, 6.057], [8.96, 1.798, 4.749], [7.063, 3.174, 3.546], [5.382, 8.621, 10.172], [9.727, 6.074, 9.877], [0.02, 3.97, 2.405], [7.823, 10.121, 6.669], [9.657, 3.824, 6.992], [3.247, 9.728, 8.937], [2.542, 1.903, 9.582], [1.873, 6.851, 9.278], [4.833, 6.542, 8.235], [10.246, 2.906, 10.086], [2.569, 5.433, 6.067], [8.059, 4.134, 0.986], [0.595, 6.51, 4.156], [6.021, 1.729, 5.657], [4.005, 6.417, 0.562], [9.662, 8.331, 8.284], [1.312, 1.216, 3.854], [2.692, 0.98, 6.766], [3.186, 1.997, 1.998], [0.371, 6.264, 6.946], [8.122, 7.702, 5.385], [2.828, 5.016, 3.19], [0.281, 10.206, 6.021], [0.795, 0.076, 8.769], [7.356, 2.311, 7.823], [9.042, 6.527, 2.168], [5.677, 1.191, 2.612], [6.249, 5.463, 3.003], [8.819, 1.462, 1.63], [3.431, 10.365, 4.098], [9.921, 9.311, 0.527], [5.329, 8.733, 5.638], [2.113, 8.37, 6.804], [7.436, 9.548, 1.481], [3.517, 2.843, 4.956], [2.147, 4.562, 0.319], [0.91, 3.755, 5.13], [1.711, 6.951, 1.517], [5.225, 3.463, 1.292], [8.778, 4.839, 4.581], [7.114, 10.175, 4.085], [9.79, 9.673, 3.33]], "Si": [[2.408, 6.161, 0.248], [4.728, 1.929, 1.484], [7.286, 0.678, 7.861]]}}, "run_times": ["melt and quench on the learned potential PET-MAD-S 1.6 (with VASP's single points, to correct its pressure), 6 runs (98 to 101 atoms): 4,199 to 7,770 s each on 4 vCPUs (AMD EPYC).", "r²SCAN+rVV10 relaxation in VASP, 6 runs (98 to 101 atoms): 172 to 438 s each on 16 vCPUs (AMD EPYC, Intel Xeon).", "r²SCAN response to a field in VASP, 4 runs (98 to 99 atoms): 347 to 918 s each on 16 vCPUs (AMD EPYC, Intel Xeon).", "r²SCAN+rVV10 force constants in VASP, 4 runs (98 to 99 atoms): 455 to 827 s each on 16 vCPUs (AMD EPYC).", "r²SCAN+rVV10 elastic constants in VASP, 6 runs (98 to 101 atoms): 739 to 872 s each on 16 vCPUs (AMD EPYC, Intel Xeon).", "HSE06 levels in VASP, 4 runs (98 to 99 atoms): 92 to 183 s each on 16 vCPUs (AMD EPYC, Intel Xeon).", "r²SCAN optical spectrum in VASP, 4 runs (98 to 99 atoms): 308 to 468 s each on 16 vCPUs (AMD EPYC, Intel Xeon)."]}